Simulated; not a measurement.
{"formula": "Mn2Co6C", "space_group": "Fm-3m", "property": "optical response and colour of a metal", "method": {"name": "r²SCAN", "program": "dft", "known_error": "In our tests on 21 metals, its reflectance near 633 nm missed the measured one by 4 percentage points in the median, but by 19 to 28 in copper, TiN and AuAl₂, and in an earlier test by 38 in VN."}, "notes": ["The spectrum is that of independent particles, without local fields or spin–orbit coupling. The free electrons' damping isn't calculated, but taken as 0.1 eV. The transitions between bands are smeared by 0.1 eV, and their lifetimes, which would smooth peaks and dips, are left out.", "A reflectance is a flat surface's at normal incidence, and the colour is that of its mirror reflection in daylight. They and ε are means over polarisations. The film is free-standing and has that mean ε, and the sunlight is AM1.5G. The sphere is far smaller than the wavelength, and a value for a range is a mean over photon energy. The dip is the lowest clear local minimum from 390 to 750 nm, and its place is only rough.", "These are the figures of the magnetic order that is given, and can change much with that order. The plasma energy and colour can be far off if the moments are false.", "The lowest plasmon is taken as the first energy at which ε₁ rises through zero with an ε₂ under 2, or under 5 if that zero is sharp. The strongest peak of energy loss can lie far higher. Over 8 eV ε₁ often grazes zero, so the plasmon can be many eV wide, and another zero could have counted. Its energy hasn't been tested against measurement.", "The remaining notes are on the crystal's structure and ground state.", "r²SCAN puts the magnetic metals Cr, Fe and Co too low in energy beside many of their compounds, so one that has been made can seem unstable, most of all where that element is among its competing phases.", "r²SCAN can give a metal moments that are too large, or that the real one lacks, and can choose the wrong order."], "structure": {"cell": {"a": 7.263}, "sites": [["Mn", "8c", 0.25, 0.25, 0.25], ["Co", "24e", 0.2576, 0, 0], ["C", "4a", 0, 0, 0]], "relaxed_in": "r²SCAN", "starting_structure": "a calculated one from the Alexandria database"}, "values": {"unscreened_plasma_energy_of_free_electrons_eV": 3.72, "lowest_plasmon_eV": 14.72, "interband_onset_eV": null, "reflectance_percent": {"450 nm": 60, "550 nm": 52, "633 nm": 50, "650 nm": 50}, "permittivity_at_633_nm": {"ε1": 5.5, "ε2": 20}, "dip_in_reflectance": {"wavelength_nm": 650, "reflectance_percent": 50}, "interband_ε2": {"0.5 eV": 71, "0.75 eV": 46, "1 eV": 29, "1.25 eV": 23, "1.5 eV": 23, "2 eV": 21, "3 eV": 19, "5 eV": 7.6}, "colour_CIELAB": {"L*": 77, "a*": 2, "b*": -6, "C*": 7}, "sunlight_absorbed_by_an_opaque_piece_percent": 41, "daylight_through_a_10_nm_film_percent": 20, "absorption_of_a_small_sphere_in_water_um2_per_um3": {"400 to 700 nm": 11, "700 to 1350 nm": 5.8}, "mean_interband_ε2_from_800_to_2500_nm": 36}, "ground_state": {"method": "r²SCAN", "program": "dft", "energy_above_hull_meV_per_atom": 180, "magnetic_order": "ferromagnetic"}, "notes_on_the_results": {"notes": ["The mean ε₁ first rises through zero at 1.35 eV, but with an ε₂ of 24 that is too damped to count as a plasmon. The lowest zero that is sharp, or has little loss, is the plasmon at 14.72 eV.", "Up to 8 eV, the mean ε₂ of the transitions between bands has a local peak of 27 at 2.6 eV. It is already over 1 at 0.3 eV, the lowest energy that is looked at, so no onset is given. A clear window, in which it stays under 1 just above the plasmon, is looked for only where the plasmon lies under 5 eV.", "The absorption of a small sphere of it in water has no strong, clear peak between 0.5 and 5 eV, but rises to 67 μm² per μm³ by 5 eV. The sphere's plasmon needs ε₁ near −3.5 and a small ε₂.", "The remaining notes are on the crystal's structure and ground state.", "The search of magnetic orders also led to another form, with space group I4/mmm and 10.82 Å³ per atom, which is 12 meV per atom lower, and which the energy above the hull doesn't count."]}, "run_times": {"this_property": ["r²SCAN single point with independent-particle optics (9 atoms, 1,024 k-points, 150 bands, k·p interpolation between the k-points, spin-polarised): 7.3 min on 4 vCPUs (Intel Xeon)."]}}